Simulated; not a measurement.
{"formula": "Hf2Nb2C3", "space_group": "C2/m", "property": "surface energy and work function", "of": {"face": "(1 0 0)", "terminations": ["Hf, with Nb at 0.18 Å beneath it as cut", "C, with Hf at 1.27 Å beneath it as cut"]}, "method": {"name": "r²SCAN on a slab", "program": "dft", "known_error": "In our r²SCAN tests, work functions were 0.2 eV too low on average and up to 0.7 (37 faces of 16 crystals), and five elements' mean surface energies within 21% of measurement; compounds' are untested."}, "notes": ["The surface stress is rough: in our test on one face of a metal, it went from 0.8 to 1.9 N/m with the mesh and the thickness.", "The cut breaks 22.4 Hf–Nb (3.23 Å), 11.2 Hf–C (2.30 Å), 5.6 Hf–Hf (3.28 Å) and 5.6 Nb–C (2.19 Å) bonds per nm², for the two new faces together.", "The slab's two sides differ, so its energy and stress are their means, and any pair of numbers is in the order of the terminations.", "The slab is bare and stoichiometric. A learned potential (PET-OMat) chose its cut and starting positions, from which r²SCAN relaxed it, with its middle held. A reconstruction may have been missed, and no other thickness was tried.", "The values leave out spin–orbit coupling."], "structure": {"cell": {"a": 10.813, "b": 3.239, "c": 5.512, "beta": 103.17}, "sites": [["Hf", "4i", 0.379, 0, 0.1329], ["Nb", "4i", 0.1386, 0, 0.3578], ["C", "2a", 0, 0, 0], ["C", "4i", 0.2502, 0, 0.749]], "relaxed_in": "r²SCAN", "starting_structure": "a calculated one from the Alexandria database", "slab": {"atoms": 21, "thickness_A": 15.8, "surface_cell": {"a": 3.24, "b": 5.51, "gamma": 90.0}}}, "values": {"mean_surface_energy_J_per_m2": 3.28, "work_function_eV": [4.63, 5.62], "mean_tensile_surface_stress_averaged_over_directions_N_per_m": -0.3, "outer_atoms_move_out_from_slab_middle_A": [{"Hf": -0.1}, {"C": -0.23}]}, "ground_state": {"method": "r²SCAN", "program": "dft", "energy_above_hull_meV_per_atom": 20, "magnetic_order": "none"}, "notes_on_the_results": {"notes": ["Another cut of this face gives 3.08 J/m²."]}, "run_times": {"this_property": ["The learned potential PET-OMat, first guess at the structure, which DFT may not use (7 atoms): 9 s on 4 vCPUs (AMD EPYC).", "The learned potential PET-OMat, screening and relaxations of candidate slabs, 4 runs (at most 112 atoms): from 32 s (1 face) to 97 s (15 faces) on 16 vCPUs, summing to 3.5 min.", "r²SCAN relaxation in a fixed cell, 4 runs (cell with vacuum): from 36 s (21 atoms, 84 k-points, 5 steps) to 88 s (42 atoms, 42 k-points, 5 steps) on 16 vCPUs (AMD EPYC), summing to 3.8 min.", "r²SCAN single point, 7 runs: from 25 s (7 atoms, 2,176 k-points) to 86 s (42 atoms, 90 k-points, cell with vacuum) on 16 vCPUs (AMD EPYC), summing to 5.7 min.", "r²SCAN single point (7 atoms, 2,210 k-points): 2.0 min on 4 vCPUs (Intel Xeon Platinum 8375C).", "Together these used 3.6 vCPU-hours.", "These runs were for 4 cuts of its faces together."]}}